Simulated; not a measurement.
{"formula": "BaFe2Se3", "space_group": "Pmc2_1", "property": "infrared spectrum", "method": {"name": "r²SCAN+rVV10, from the harmonic vibrations at Γ and the Born charges, with those charges from Berry phases, and with the electronic permittivity in PBEsol+U (U = 3.5 eV on Fe)", "program": "dft", "known_error": "In our tests of r²SCAN on 200 measured infrared and Raman lines of 41 crystals, half of the frequencies were within 1.6% and nine in ten within 7%, soft ones worst, but no intensity was compared with a measurement; none of those tests was on a magnet."}, "notes": ["By symmetry, the optical modes are 14A2, seen in Raman spectra alone; and 21A1 + 13B1 + 21B2, seen in both Raman and infrared spectra.", "Only a few kinds of bond are examined in naming a mode's motion, so it may also stretch others.", "The lines are at their harmonic, transverse frequencies. Stability away from Γ wasn't calculated. Intensities are areas, averaged over directions and for a mole of the formula as it's written. A relative one has the largest as 100, and is null where symmetry forbids the line. Brackets give the direction of the field that is absorbed. Only the main shares of the kinetic energy are given.", "The remaining notes are on the crystal's structure and ground state.", "Without a U, the gap in r²SCAN+rVV10 of a compound with moments on an open d shell can be several times too narrow.", "r²SCAN+rVV10 can choose the wrong magnetic order, or give one to a crystal that really has none."], "caution": "Some of these results are doubtful; see the notes after them.", "structure": {"cell": {"a": 5.374, "b": 9.146, "c": 12.08}, "sites": [["Ba", "2a", 0, 0.2239, 0], ["Ba", "2b", 0.5, 0.2711, 0.3681], ["Fe", "4c", 0.2638, 0.1114, 0.6797], ["Fe", "4c", 0.2647, 0.3971, 0.6956], ["Se", "2a", 0, 0.0608, 0.2775], ["Se", "2a", 0, 0.2676, 0.5656], ["Se", "2a", 0, 0.4838, 0.3292], ["Se", "2b", 0.5, 0.0115, 0.0403], ["Se", "2b", 0.5, 0.2396, 0.8267], ["Se", "2b", 0.5, 0.4248, 0.093]], "relaxed_in": "r²SCAN+rVV10", "starting_structure": "a measured one from the Crystallography Open Database"}, "values": {"infrared_active_lines": 55, "strongest_line_cm-1": 200, "its_intensity_km_per_mol": 258, "total_intensity_km_per_mol": 815, "highest_polar_longitudinal_frequency_cm-1": 301, "lines": [{"frequency_cm-1": 32, "symmetry": "B2 (∥ b)", "relative_intensity": 0, "raman_active": true, "kinetic_energy": "Se 74%, Ba 16%"}, {"frequency_cm-1": 33, "symmetry": "A1 (∥ c)", "relative_intensity": 6, "raman_active": true, "kinetic_energy": "Se 54%, Ba 33%"}, {"frequency_cm-1": 34, "symmetry": "A1 (∥ c)", "relative_intensity": 2, "raman_active": true, "kinetic_energy": "Ba 51%, Se 46%"}, {"frequency_cm-1": 39, "symmetry": "A2", "relative_intensity": null, "raman_active": true, "kinetic_energy": "Se 52%, Fe 28%, Ba 20%"}, {"frequency_cm-1": 40, "symmetry": "B2 (∥ b)", "relative_intensity": 7, "raman_active": true, "kinetic_energy": "Ba 77%, Se 19%"}, {"frequency_cm-1": 46, "symmetry": "A1 (∥ c)", "relative_intensity": 0, "raman_active": true, "kinetic_energy": "Ba 64%, Se 29%"}, {"frequency_cm-1": 57, "symmetry": "B2 (∥ b)", "relative_intensity": 0, "raman_active": true, "kinetic_energy": "Ba 81%, Se 16%"}, {"frequency_cm-1": 60, "symmetry": "B2 (∥ b)", "relative_intensity": 9, "raman_active": true, "kinetic_energy": "Se 59%, Ba 34%"}, {"frequency_cm-1": 60, "symmetry": "A1 (∥ c)", "relative_intensity": 11, "raman_active": true, "kinetic_energy": "Ba 51%, Se 37%"}, {"frequency_cm-1": 61, "symmetry": "A2", "relative_intensity": null, "raman_active": true, "kinetic_energy": "Ba 76%, Se 19%"}, {"frequency_cm-1": 62, "symmetry": "B1 (∥ a)", "relative_intensity": 2, "raman_active": true, "kinetic_energy": "Ba 72%, Se 20%"}, {"frequency_cm-1": 65, "symmetry": "A1 (∥ c)", "relative_intensity": 4, "raman_active": true, "kinetic_energy": "Ba 60%, Se 33%"}, {"frequency_cm-1": 66, "symmetry": "A2", "relative_intensity": null, "raman_active": true, "kinetic_energy": "Ba 64%, Se 22%"}, {"frequency_cm-1": 73, "symmetry": "A1 (∥ c)", "relative_intensity": 7, "raman_active": true, "kinetic_energy": "Se 67%, Ba 21%"}, {"frequency_cm-1": 74, "symmetry": "B2 (∥ b)", "relative_intensity": 5, "raman_active": true, "kinetic_energy": "Se 45%, Ba 38%, Fe 17%"}, {"frequency_cm-1": 76, "symmetry": "B1 (∥ a)", "relative_intensity": 2, "raman_active": true, "kinetic_energy": "Se 51%, Fe 28%, Ba 21%"}, {"frequency_cm-1": 77, "symmetry": "B2 (∥ b)", "relative_intensity": 5, "raman_active": true, "kinetic_energy": "Se 58%, Ba 30%"}, {"frequency_cm-1": 79, "symmetry": "A2", "relative_intensity": null, "raman_active": true, "kinetic_energy": "Se 60%, Fe 33%"}, {"frequency_cm-1": 80, "symmetry": "A1 (∥ c)", "relative_intensity": 7, "raman_active": true, "kinetic_energy": "Ba 50%, Se 42%"}, {"frequency_cm-1": 82, "symmetry": "B2 (∥ b)", "relative_intensity": 0, "raman_active": true, "kinetic_energy": "Se 58%, Ba 22%, Fe 20%"}, {"frequency_cm-1": 82, "symmetry": "B1 (∥ a)", "relative_intensity": 19, "raman_active": true, "kinetic_energy": "Ba 64%, Se 19%, Fe 17%"}, {"frequency_cm-1": 91, "symmetry": "A1 (∥ c)", "relative_intensity": 0, "raman_active": true, "kinetic_energy": "Se 79%, Fe 20%"}, {"frequency_cm-1": 91, "symmetry": "B2 (∥ b)", "relative_intensity": 0, "raman_active": true, "kinetic_energy": "Se 53%, Ba 29%, Fe 18%"}, {"frequency_cm-1": 97, "symmetry": "B1 (∥ a)", "relative_intensity": 7, "raman_active": true, "kinetic_energy": "Se 62%, Fe 30%"}, {"frequency_cm-1": 101, "symmetry": "A2", "relative_intensity": null, "raman_active": true, "kinetic_energy": "Se 56%, Fe 33%"}, {"frequency_cm-1": 107, "symmetry": "B2 (∥ b)", "relative_intensity": 11, "raman_active": true, "kinetic_energy": "Se 78%, Ba 19%"}, {"frequency_cm-1": 109, "symmetry": "B1 (∥ a)", "relative_intensity": 0, "raman_active": true, "kinetic_energy": "Se 60%, Fe 39%"}, {"frequency_cm-1": 109, "symmetry": "A1 (∥ c)", "relative_intensity": 3, "raman_active": true, "kinetic_energy": "Se 75%, Ba 17%"}, {"frequency_cm-1": 111, "symmetry": "A2", "relative_intensity": null, "raman_active": true, "kinetic_energy": "Se 55%, Fe 38%"}, {"frequency_cm-1": 112, "symmetry": "B2 (∥ b)", "relative_intensity": 2, "raman_active": true, "kinetic_energy": "Se 77%, Ba 22%"}, {"frequency_cm-1": 113, "symmetry": "B1 (∥ a)", "relative_intensity": 0, "raman_active": true, "kinetic_energy": "Se 73%, Fe 25%"}, {"frequency_cm-1": 114, "symmetry": "A1 (∥ c)", "relative_intensity": 0, "raman_active": true, "kinetic_energy": "Se 75%"}, {"frequency_cm-1": 117, "symmetry": "A2", "relative_intensity": null, "raman_active": true, "kinetic_energy": "Se 67%, Fe 19%"}, {"frequency_cm-1": 121, "symmetry": "A1 (∥ c)", "relative_intensity": 0, "raman_active": true, "kinetic_energy": "Se 67%, Fe 26%"}, {"frequency_cm-1": 129, "symmetry": "A1 (∥ c)", "relative_intensity": 0, "raman_active": true, "kinetic_energy": "Se 82%, Fe 17%"}, {"frequency_cm-1": 132, "symmetry": "B2 (∥ b)", "relative_intensity": 0, "raman_active": true, "kinetic_energy": "Se 70%, Fe 30%"}, {"frequency_cm-1": 141, "symmetry": "B2 (∥ b)", "relative_intensity": 0, "raman_active": true, "kinetic_energy": "Se 76%, Fe 23%"}, {"frequency_cm-1": 148, "symmetry": "B2 (∥ b)", "relative_intensity": 0, "raman_active": true, "kinetic_energy": "Se 78%, Fe 21%"}, {"frequency_cm-1": 158, "symmetry": "A1 (∥ c)", "relative_intensity": 0, "raman_active": true, "kinetic_energy": "Se 77%, Fe 23%"}, {"frequency_cm-1": 163, "symmetry": "A2", "relative_intensity": null, "raman_active": true, "kinetic_energy": "Se 92%"}, {"frequency_cm-1": 166, "symmetry": "B1 (∥ a)", "relative_intensity": 6, "raman_active": true, "kinetic_energy": "Se 88%"}, {"frequency_cm-1": 170, "symmetry": "A1 (∥ c)", "relative_intensity": 0, "raman_active": true, "kinetic_energy": "Se 93%"}, {"frequency_cm-1": 175, "symmetry": "A2", "relative_intensity": null, "raman_active": true, "kinetic_energy": "Fe 69%, Se 31%", "motion": "stretches Fe–Se"}, {"frequency_cm-1": 176, "symmetry": "B1 (∥ a)", "relative_intensity": 0, "raman_active": true, "kinetic_energy": "Fe 68%, Se 32%", "motion": "stretches Fe–Se"}, {"frequency_cm-1": 177, "symmetry": "B2 (∥ b)", "relative_intensity": 6, "raman_active": true, "kinetic_energy": "Se 94%"}, {"frequency_cm-1": 192, "symmetry": "B2 (∥ b)", "relative_intensity": 0, "raman_active": true, "kinetic_energy": "Se 98%", "motion": "stretches Fe–Se"}, {"frequency_cm-1": 196, "symmetry": "A2", "relative_intensity": null, "raman_active": true, "kinetic_energy": "Fe 75%, Se 25%", "motion": "stretches Fe–Se"}, {"frequency_cm-1": 196, "symmetry": "B1 (∥ a)", "relative_intensity": 2, "raman_active": true, "kinetic_energy": "Fe 73%, Se 27%", "motion": "stretches Fe–Se"}, {"frequency_cm-1": 199, "symmetry": "A2", "relative_intensity": null, "raman_active": true, "kinetic_energy": "Fe 66%, Se 34%", "motion": "stretches Fe–Se"}, {"frequency_cm-1": 200, "symmetry": "B1 (∥ a)", "relative_intensity": 100, "raman_active": true, "kinetic_energy": "Fe 66%, Se 34%", "motion": "stretches Fe–Se"}, {"frequency_cm-1": 204, "symmetry": "A1 (∥ c)", "relative_intensity": 0, "raman_active": true, "kinetic_energy": "Se 98%", "motion": "stretches Fe–Se"}, {"frequency_cm-1": 223, "symmetry": "B1 (∥ a)", "relative_intensity": 3, "raman_active": true, "kinetic_energy": "Fe 71%, Se 29%", "motion": "stretches Fe–Se"}, {"frequency_cm-1": 223, "symmetry": "A2", "relative_intensity": null, "raman_active": true, "kinetic_energy": "Fe 71%, Se 29%", "motion": "stretches Fe–Se"}, {"frequency_cm-1": 227, "symmetry": "B1 (∥ a)", "relative_intensity": 0, "raman_active": true, "kinetic_energy": "Fe 75%, Se 25%", "motion": "stretches Fe–Se"}, {"frequency_cm-1": 227, "symmetry": "A2", "relative_intensity": null, "raman_active": true, "kinetic_energy": "Fe 74%, Se 26%", "motion": "stretches Fe–Se"}, {"frequency_cm-1": 235, "symmetry": "B2 (∥ b)", "relative_intensity": 51, "raman_active": true, "kinetic_energy": "Fe 58%, Se 42%", "motion": "stretches Fe–Se"}, {"frequency_cm-1": 239, "symmetry": "A1 (∥ c)", "relative_intensity": 0, "raman_active": true, "kinetic_energy": "Fe 55%, Se 45%", "motion": "stretches Fe–Se"}, {"frequency_cm-1": 244, "symmetry": "A2", "relative_intensity": null, "raman_active": true, "kinetic_energy": "Fe 69%, Se 31%", "motion": "stretches Fe–Se"}, {"frequency_cm-1": 244, "symmetry": "B1 (∥ a)", "relative_intensity": 0, "raman_active": true, "kinetic_energy": "Fe 69%, Se 31%", "motion": "stretches Fe–Se"}, {"frequency_cm-1": 251, "symmetry": "B2 (∥ b)", "relative_intensity": 0, "raman_active": true, "kinetic_energy": "Fe 69%, Se 31%", "motion": "stretches Fe–Se"}, {"frequency_cm-1": 252, "symmetry": "A1 (∥ c)", "relative_intensity": 0, "raman_active": true, "kinetic_energy": "Fe 67%, Se 33%", "motion": "stretches Fe–Se"}, {"frequency_cm-1": 268, "symmetry": "A1 (∥ c)", "relative_intensity": 15, "raman_active": true, "kinetic_energy": "Fe 66%, Se 33%", "motion": "stretches Fe–Se"}, {"frequency_cm-1": 274, "symmetry": "B2 (∥ b)", "relative_intensity": 0, "raman_active": true, "kinetic_energy": "Fe 63%, Se 37%", "motion": "stretches Fe–Se"}, {"frequency_cm-1": 287, "symmetry": "A1 (∥ c)", "relative_intensity": 10, "raman_active": true, "kinetic_energy": "Fe 66%, Se 34%", "motion": "stretches Fe–Se"}, {"frequency_cm-1": 291, "symmetry": "B2 (∥ b)", "relative_intensity": 0, "raman_active": true, "kinetic_energy": "Fe 69%, Se 31%", "motion": "stretches Fe–Se"}, {"frequency_cm-1": 292, "symmetry": "A1 (∥ c)", "relative_intensity": 2, "raman_active": true, "kinetic_energy": "Fe 74%, Se 26%", "motion": "stretches Fe–Se"}, {"frequency_cm-1": 296, "symmetry": "B2 (∥ b)", "relative_intensity": 0, "raman_active": true, "kinetic_energy": "Fe 76%, Se 24%", "motion": "stretches Fe–Se"}, {"frequency_cm-1": 299, "symmetry": "B2 (∥ b)", "relative_intensity": 0, "raman_active": true, "kinetic_energy": "Fe 65%, Se 35%", "motion": "stretches Fe–Se"}, {"frequency_cm-1": 299, "symmetry": "A1 (∥ c)", "relative_intensity": 5, "raman_active": true, "kinetic_energy": "Fe 74%, Se 26%", "motion": "stretches Fe–Se"}]}, "ground_state": {"method": "r²SCAN+rVV10", "program": "dft", "energy_above_hull_meV_per_atom": 0, "magnetic_order": "antiferromagnetic"}, "notes_on_the_results": {"notes": ["HSE06 gave no electronic permittivity. The electrons, or their response, did not reach self-consistency. So PBEsol stood in for HSE06, with a U of 3.5 eV on Fe. In our tests PBEsol+U's value was 8 to 34% above HSE06's in seven magnets, and 81% in one with a narrow gap, so it doesn't compare well with another crystal's in HSE06.", "The Born charges, as means over directions and each element's atoms, are 3.18 for Ba, 1.04 for Fe and −1.75 for Se. A line's dipole needn't follow from the mean Born charges, since their principal values run from 0.34 to 2.09 for Fe and from −3.00 to −0.11 for Se.", "The remaining notes are on the crystal's structure and ground state.", "The crystal's relaxation began in space group Pnma with 24 atoms in the primitive cell, and didn't keep that symmetry."]}, "run_times": {"this_property": ["r²SCAN+rVV10 finite-difference Γ-point phonons with their ground state (48 atoms, 3×3×3 k-mesh, spin-polarised): 2.0 h on 16 vCPUs (Intel Xeon).", "r²SCAN+rVV10 single point with Berry-phase polarisation, 45 runs (48 atoms, 48 k-points, spin-polarised): 59 s to 11 min each on 16 vCPUs, summing to 3.8 h.", "HSE06 single point (48 atoms, 8 k-points, spin-polarised): 5.3 min on 16 vCPUs (Intel Xeon).", "HSE06 DFPT permittivity and Born charges with their ground state, stopped by an error, 2 runs (48 atoms, 8 k-points, spin-polarised): 4.3 to 4.8 h each on 32 vCPUs (Intel Xeon).", "PBEsol+U single point, 2 runs (48 atoms, spin-polarised): 32 s (16 k-points) and 82 s (36 k-points) on 16 vCPUs.", "PBEsol+U single point with band energies, 3 runs (48 atoms, 36 k-points, spin-polarised): from 2.9 min (bands at 10 k-points) to 11 min (bands at 47 k-points) on 16 vCPUs (Intel Xeon), summing to 18 min.", "PBEsol+U DFPT permittivity and Born charges with their ground state (48 atoms, 3×3×3 k-mesh, 4×4×4 k-mesh for the field's response in a reduced basis, spin-polarised): 72 min on 32 vCPUs (Intel Xeon).", "Together these used 428 vCPU-hours."]}}